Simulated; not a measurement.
{"formula": "BaYCuS3", "space_group": "Cmcm", "property": "dielectric response", "method": {"name": "r²SCAN perturbation theory, at 0 K", "program": "dft", "known_error": "In our tests against measurements, in r²SCAN, electronic permittivities over 5, in transition metals' compounds, were typically 16% too high (12 crystals), and static ones under 20 in those compounds were 13% off (10, mostly measured at room temperature)."}, "notes": ["In our tests on crystals that have gaps under 1.5 eV and no Pb or Bi, the electronic permittivity was up to 40% off.", "Our six compounds of Cu had electronic permittivities 15 to 38% too high.", "The indices and the reflectance, at normal incidence, hold well below the gap and above the vibrations, and the polarisability is by Clausius and Mossotti's relation. A single permittivity is a mean over directions, and the single index and the reflectance follow from the mean electronic permittivity. The principal indices are listed lowest first, and the birefringence is their spread.", "Tensors have x along a and y in the plane of a and b, and a Born tensor is that of the atom at its site's listed position, with a row for each direction of the field. An element's sites are numbered in the structure's order.", "The listed frequencies are harmonic, at Γ and transverse, with each degenerate set given once. Stability away from Γ wasn't calculated.", "The remaining notes are on the crystal's structure and ground state.", "r²SCAN puts Cu's and Ag's filled d levels too high, so such a compound's gap is typically 0.6 to 1.1 eV too narrow, and can close."], "structure": {"cell": {"a": 4.012, "b": 13.524, "c": 10.242}, "sites": [["Ba", "4c", 0, 0.256, 0.25], ["Y", "4a", 0, 0, 0], ["Cu", "4c", 0, 0.5321, 0.25], ["S", "4c", 0, 0.9347, 0.25], ["S", "8f", 0, 0.3687, 0.5644]], "relaxed_in": "r²SCAN", "starting_structure": "a calculated one from the Materials Project"}, "values": {"static_permittivity": 14.1, "electronic_permittivity": 6.03, "ionic_permittivity": 8.09, "refractive_index": 2.46, "principal_refractive_indices": [2.351, 2.505, 2.51], "birefringence": 0.159, "reflectance_below_the_gap": 0.178, "electronic_polarisability_Å3_per_formula_unit": 20.8, "static_permittivity_tensor": [[14.3, 0, 0], [0, 12.2, 0], [0, 0, 15.9]], "electronic_permittivity_tensor": [[6.3, 0, 0], [0, 5.53, 0], [0, 0, 6.28]], "born_charges_e": [{"site": "Ba", "mean": 2.92, "tensor": [[2.62, 0, 0], [0, 3.65, 0], [0, 0, 2.51]]}, {"site": "Y", "mean": 3.74, "tensor": [[4.31, 0, 0], [0, 2.33, 0.24], [0, 0.44, 4.58]]}, {"site": "Cu", "mean": 0.33, "tensor": [[0.43, 0, 0], [0, 0.29, 0], [0, 0, 0.27]]}, {"site": "S1", "mean": -2.3, "tensor": [[-2.02, 0, 0], [0, -1.86, 0], [0, 0, -3.02]]}, {"site": "S2", "mean": -2.35, "tensor": [[-2.67, 0, 0], [0, -2.21, 0.27], [0, 0.4, -2.17]]}], "infrared_active_frequencies_cm-1": [62, 86, 94, 107, 113, 129, 129, 172, 197, 212, 229, 242, 245, 264, 280, 290], "permittivity_that_each_adds": [0.9, 0.11, 0.02, 0.67, 0.38, 0.74, 0.19, 0.01, 2.52, 1.31, 0.0, 0.75, 0.14, 0.04, 0.01, 0.29], "other_optical_frequencies_cm-1": [65, 71, 73, 83, 87, 110, 111, 199, 206, 211, 221, 227, 228, 259, 264, 289, 318], "highest_polar_longitudinal_frequency_cm-1": 333}, "ground_state": {"method": "r²SCAN", "program": "dft", "energy_above_hull_meV_per_atom": 0, "magnetic_order": "none"}, "notes_on_the_results": {"notes": ["Of the 8.09 that the ions add to the mean permittivity, 2.52 comes from the vibration at 197 cm⁻¹ (kinetic energy 69% S and 26% Y), 1.31 from that at 212 cm⁻¹ (64% S and 26% Y) and 0.90 from that at 62 cm⁻¹ (50% Ba, 22% Y, 16% S and 12% Cu). The polar vibrations' mean frequency, weighted by what each adds and taken over inverse squares, is 126 cm⁻¹.", "The lowest optical vibration's kinetic energy is 50% Ba, 22% Y, 16% S and 12% Cu, and the highest one's 100% S.", "The structure's symmetry forbids piezoelectricity."]}, "run_times": {"this_property": ["r²SCAN DFPT Γ-point phonons, permittivity and Born charges with their ground state (12 atoms, 81 k-points, 160-point k-mesh for the field's response in a reduced basis): 8.4 min on 16 vCPUs (Intel Xeon)."]}}